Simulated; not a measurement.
{"formula": "RaPa2N4", "space_group": "Fd-3m", "property": "electric field gradients and quadrupole couplings", "method": {"name": "r²SCAN", "program": "dft", "known_error": "In our tests on 74 crystals, 83 quadrupole couplings of various elements lay typically 10% from the measured ones, and within 25% four times in five, though small ones can be far off."}, "notes": ["The gradients are for atoms at rest. Vzz is the tensor's principal value of largest size. A coupling is the size of eQVzz/h, for the isotope's tabulated quadrupole moment Q (Stone, IAEA, INDC(NDS)-0833, 2021). The gradients are calculated with harder PAW data than usual, which can change the gradients at elements other than Pa by about a tenth.", "Spin–orbit coupling is left out, which can move the gradients at and beside Pa. In our tests it moved some heavy elements' by next to nothing, and Bi's in Bi₂Se₃ by over half.", "The remaining notes are on the crystal's structure and ground state.", "Nearly all the compounds of Ra from which the hull is built are copies of like elements' compounds, so a missing competing phase is likelier than usual.", "Few compounds of Pa have been made, so a missing competing phase is likelier than usual.", "The gap in r²SCAN is typically 20 to 30% too narrow, by our tests.", "With spin–orbit coupling a gap in r²SCAN is usually too narrow, so it needn't be nearer the real one than the gap without."], "values": {"sites": {"Ra": {"Vzz_1e21_V_per_m2": 0.0}, "Pa": {"Vzz_1e21_V_per_m2": -83.0, "asymmetry": 0.0, "Vzz_axis": "along ⟨111⟩"}, "N": {"Vzz_1e21_V_per_m2": -0.3, "asymmetry": 0.0, "isotope": "14N", "quadrupole_coupling_size_MHz": 0.149, "highest_NQR_line_MHz": 0.112}}}, "structure": {"origin_choice": 2, "cell": {"a": 10.246}, "sites": [["Ra", "8a", 0.125, 0.125, 0.125], ["Pa", "16d", 0.5, 0.5, 0.5], ["N", "32e", 0.2774, 0.2774, 0.2774]], "relaxed_in": "r²SCAN", "starting_structure": "a guess, made by putting other elements into another crystal's structure, with its cell estimated from like compounds, by learned potentials and a fit to DFT's volumes"}, "ground_state": {"method": "r²SCAN", "program": "dft", "energy_above_hull_meV_per_atom": 0, "magnetic_order": "none"}, "notes_on_the_results": {"notes": ["Among the atoms of Pa, Vzz lies along 4 different directions."]}, "run_times": {"this_property": ["r²SCAN single point with electric field gradients (14 atoms, 5×5×5 k-mesh, 800 eV cutoff): 80 s on 4 vCPUs (Intel Xeon)."]}}